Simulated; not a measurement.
{"formula": "CsICl4", "space_group": "C2/c", "property": "band gap", "method": {"name": "HSE06, without phonons or spin–orbit coupling, but for the values that name the coupling", "program": "dft", "known_error": "In our tests on 150 semiconductors to which it gave 1 to 4 eV, HSE06 missed the measured gap by 0.3 eV on average, and was up to about 1 eV too narrow in ionic ones."}, "notes": ["HSE06's band edges were sought on its k-mesh, at points where the ground state's bands lie at or near their edges, and where its own levels pointed to a narrower gap. So a place that symmetry doesn't fix is usually taken from those bands, and is only rough.", "The change that spin–orbit coupling makes to the gap is from HSE06 made self-consistent with it.", "In our tests on 16 gaps under 4 eV, HSE06 with the coupling was 0.2 eV narrower than measured on average, and it can be 1 eV narrower in an ionic crystal.", "Coordinates of k are in the reciprocal axes of the conventional cell."], "values": {"band_gap_eV": 3.48, "gap_type": "indirect, but nearly direct", "valence_top_at": "near k = (0.67, 0.31, 0.05)", "conduction_bottom_at": "zone-boundary point k = (0.5, 0.5, −0.5)", "least_direct_gap_eV": 3.49, "least_direct_gap_at": "near k = (0.46, 0.37, 0.14)", "band_gap_with_spin_orbit_eV": 3.4, "least_direct_gap_with_spin_orbit_eV": 3.41}, "structure": {"cell": {"a": 12.577, "b": 5.881, "c": 10.687, "beta": 97.01}, "sites": [["Cs", "4e", 0, 0.2502, 0.25], ["I", "4c", 0.25, 0.25, 0], ["Cl", "8f", 0.0523, 0.2478, 0.9251], ["Cl", "8f", 0.2238, 0.0772, 0.6464]], "relaxed_in": "r²SCAN+rVV10", "starting_structure": "a calculated one from the Alexandria database"}, "ground_state": {"method": "r²SCAN+rVV10", "program": "dft", "energy_above_hull_meV_per_atom": 0, "band_gap_eV": 2.63, "band_gap_with_spin_orbit_eV": 2.55, "magnetic_order": "none"}, "run_times": {"this_property": ["HSE06 single point with band energies, 2 runs (12 atoms): 21 s (15 k-points, bands at 3 k-points) and 31 s (30 k-points, bands at 6 k-points) on 16 vCPUs (Intel Xeon).", "HSE06+SOC single point with band energies (12 atoms, 15 k-points, bands at 3 k-points): 68 s on 16 vCPUs (AMD EPYC).", "Together these used 32 vCPU-minutes."]}}